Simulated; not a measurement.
{"formula": "TaCr2B6", "space_group": "P6/mmm", "property": "magnetic moments under pressure", "method": {"name": "r²SCAN, from cells of slightly less and more volume with the shape and atoms relaxed, at 0 K", "program": "dft", "known_error": "In our tests of r²SCAN on three strongly magnetic metals, the net moment's fall with pressure was within 12% of the measured one in two of them, but three times too small in YFe₂, and in 29 crystals whose d ln m/d ln V was 1 or more, another meta-GGA found no magnetic order in half, and typically differed by a factor of two in the rest."}, "notes": ["The values leave out spin–orbit coupling.", "The remaining notes are on the crystal's structure and ground state.", "r²SCAN puts the magnetic metals Cr, Fe and Co too low in energy beside many of their compounds, so one that has been made can seem unstable, most of all where that element is among its competing phases.", "r²SCAN can give a metal moments that are too large, or that the real one lacks, and can choose the wrong order."], "structure": {"cell": {"a": 5.214, "c": 3.198}, "sites": [["Ta", "1a", 0, 0, 0], ["Cr", "2c", "1/3", "2/3", 0], ["B", "6k", 0.3374, 0, 0.5]], "relaxed_in": "r²SCAN", "starting_structure": "a calculated one from the Alexandria database"}, "values": {"log_moment_slope_with_log_volume": 1.7, "hydrostatic_bulk_modulus_GPa": 247}, "ground_state": {"method": "r²SCAN", "program": "dft", "energy_above_hull_meV_per_atom": 22, "magnetic_order": "antiferromagnetic"}, "notes_on_the_results": {"notes": ["With 2% less and more volume (steps of 0.02 in ln V), and the shape and atoms relaxed, in the same magnetic order, the pressure changes by +5.16 and −4.73 GPa, which is a bulk modulus of 247 GPa. Each 1% of volume changes a by 0.29% and c by 0.43%.", "The integral of the spin density's size, which is 0.57 μB per atom, changes by −3.43% when squeezed and by +3.39% when stretched, so d ln m/d ln V is 1.70."]}, "run_times": {"this_property": ["r²SCAN relaxation in a fixed cell, 5 runs (9 atoms, 1,600 k-points, spin-polarised): from 13 s (1 step) to 23 s (3 steps) on 16 vCPUs (Intel Xeon), summing to 80 s."]}}